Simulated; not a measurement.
{"material": "amorphous SiO₂/largely crystalline HfO₂ with an oxide layer of 75% Li and 25% Sr", "family": "dipole layers between amorphous silica and largely crystalline hafnia", "design": {"dopant": "Sr", "codopant": "Li", "share": 75}, "added_cations_1e14_per_cm2": {"Li": 5.44, "Sr": 1.81}, "method": "Learned potentials made this structure. NEP89 quenched the two films, and PET-MAD relaxed them, and then, with every mass set to 25 u, melted the middle of the stack at 5000 K, held it at 3200 K for 4.5 ps, cooled it to 1400 K in 9 ps and then to 100 K, and relaxed it. r²SCAN at 500 eV (PAW, Γ point, dipole correction) then relaxed it for up to 12 steps, towards 0.12 eV/Å. Atoms tagged 0 stayed where the potentials put them, and those tagged 2 moved as one body. The undoped stacks' and crystalline oxides' values were calculated beforehand in the DFT code, with the same PAW files. A threshold shift is the vacuum step of a blank, which is the same stack with a layer of HfO₂, less this stack's.", "check_against_measurements": "This method missed its check: for six elements, differences between mean shifts were 0.32 V off, where 0.25 was allowed and predicting no change gives 0.44. That supports a large change's direction, and not its size. The other quantities are unchecked. No measured shift was compared for Li. Measured with Sr alone, in other stacks: the most negative of five caps of unknown dose (Kirsch et al., Applied Physics Letters, 2008), whose shifts were 0.25 to 0.6 V in size (Sivasubramani et al., VLSI Symposium 2007).", "limits": "There is no silicon channel, gate metal or fixed charge, and the layer was put at the interface by hand. The potentials have no explicit long-range electrostatics. PET-MAD's energies favour large dipoles more than r²SCAN's do, so it probably exaggerates differences between layers. The slab's free faces can set its gap. The melt's height is fixed by an assumed volume for each oxide, which the added thickness mostly repeats.", "note": "This is one small glass. Its step scatters from glass to glass by 0.6 to 1.2 V, depending on the layer, so only the mean of many is a prediction. A state's shares are as the DFT code divides it among the atoms, and another division would give other shares.", "zero_of_the_shifts": "The blank only adds HfO₂ to HfO₂, which should shift nothing, yet its vacuum step lies 0.26 ± 0.05 V from that of the stack with no layer, for an unknown cause. So the zero of these shifts is unsure by about that much, and those from the blank were mostly more negative than the measured ones.", "threshold_shift_of_all_cells_V": {"mean": -1.035, "standard_error": 0.076, "cells": 128, "mean_from_the_stack_with_no_layer": -0.77}, "r2SCAN": {"vacuum_step_hafnia_less_silica_eV": 0.347, "slab_gap_eV": 3.83, "highest_filled_state_shares": {"O": 0.93, "Si": 0.0, "Hf": 0.06, "Li": 0.01, "Sr": 0.0}, "lowest_empty_state_shares": {"O": 0.64, "Si": 0.17, "Hf": 0.14, "Li": 0.05, "Sr": 0.01}, "threshold_shift_V": -1.743, "largest_force_left_eV_per_angstrom": 0.119, "dopants": {"Li": {"effective_coordination_number": 2.98, "oxygen_bond_angstrom": 1.927, "share_of_its_oxygens_on_Si": 0.39, "share_of_its_oxygens_on_Hf": 0.72}, "Sr": {"effective_coordination_number": 5.67, "oxygen_bond_angstrom": 2.597, "share_of_its_oxygens_on_Si": 0.31, "share_of_its_oxygens_on_Hf": 0.85}}, "Si_O_Si_bridges": 46, "oxygens_on_one_Si": 5, "O_O_bonds": 0}, "structure_from_the_learned_potentials": {"cell_angstrom": [10.5, 10.5, 28.0], "elements": "O O Si O Si O O O O O Si Si O O O O O O O Si O O Si O O O O O Si O O O O Si O Si O Si O O Si O O O Si O O O Si O Si Si Si Si Si O O O O O O O O O Si Si Si Si O Si O Si O O O Hf O O O O O O O Hf Hf O O O O O Hf Hf O O O O O O Hf Hf O O Hf O Hf O O Hf Hf O Hf Hf O O Hf O Hf O O Hf O O O O O O Hf O Hf O O Hf O O O Hf O Hf Hf O O Hf Hf O Li Sr Li O Li Li Li O O O Sr Li O", "tags": "1110110010000111110001001100101010111010100110110100000000110000011111112122121211122221112122111121111112211221122212222121222211221112112221121111111111111", "positions_angstrom": [[2.603, 3.591, 12.019], [10.228, 4.601, 9.598], [1.312, 0.686, 9.385], [2.556, 7.418, 8.807], [9.58, 1.249, 12.251], [4.614, 4.81, 14.257], [2.048, 0.667, 7.98], [3.734, 3.728, 6.046], [1.284, 9.623, 9.95], [0.396, 8.59, 7.762], [4.088, 7.032, 8.456], [5.14, 9.681, 6.927], [4.251, 5.845, 7.369], [9.631, 10.163, 12.02], [3.037, 1.247, 12.987], [4.868, 4.764, 11.593], [0.215, 7.259, 10.098], [0.828, 5.405, 11.872], [7.866, 5.01, 7.657], [4.957, 4.532, 6.73], [5.914, 10.472, 8.129], [8.273, 10.485, 9.29], [1.022, 4.642, 8.62], [4.654, 8.32, 7.666], [5.206, 0.172, 11.922], [6.515, 9.018, 10.383], [7.579, 8.41, 7.958], [7.849, 2.363, 8.396], [5.354, 4.15, 13.002], [9.134, 9.117, 5.885], [8.976, 1.44, 13.758], [1.551, 3.405, 7.708], [7.157, 4.305, 10.046], [1.189, 8.236, 9.11], [7.005, 9.256, 13.13], [10.242, 5.784, 10.733], [4.716, 8.113, 12.044], [7.139, 3.821, 8.476], [3.155, 6.361, 11.723], [9.204, 5.132, 5.514], [2.331, 5.029, 11.322], [6.347, 9.361, 5.852], [3.873, 10.435, 6.254], [2.236, 4.906, 9.69], [5.958, 9.196, 11.899], [7.524, 7.031, 5.771], [6.499, 6.539, 11.626], [10.375, 1.406, 9.194], [2.306, 0.413, 6.396], [2.228, 1.502, 10.434], [7.704, 5.474, 6.108], [7.001, 9.549, 8.952], [0.225, 5.644, 5.902], [2.143, 3.384, 6.166], [7.676, 8.526, 6.332], [5.615, 3.677, 7.947], [6.231, 4.824, 5.702], [2.024, 1.841, 5.663], [4.874, 6.652, 9.756], [8.689, 1.955, 11.055], [0.423, 7.21, 5.446], [0.58, 5.734, 7.495], [1.295, 9.807, 5.73], [1.266, 4.502, 5.337], [0.193, 8.676, 6.17], [4.848, 6.526, 11.375], [7.333, 5.186, 11.399], [8.768, 1.489, 9.465], [8.838, 5.76, 11.443], [4.645, 1.007, 13.17], [4.918, 0.335, 14.6], [2.097, 2.062, 11.942], [9.111, 6.837, 20.828], [0.364, 10.012, 14.728], [7.362, 9.59, 22.602], [5.614, 8.301, 22.222], [2.22, 9.47, 17.863], [2.116, 4.317, 20.638], [0.462, 6.052, 18.872], [3.865, 1.907, 22.661], [8.837, 3.984, 17.848], [8.767, 6.171, 16.144], [5.422, 5.782, 16.786], [9.118, 3.059, 22.226], [0.363, 0.473, 21.128], [5.619, 4.309, 20.642], [0.367, 1.907, 22.655], [5.337, 2.509, 13.247], [0.698, 2.779, 18.646], [7.636, 0.857, 18.958], [9.112, 8.302, 22.221], [9.0, 5.98, 18.007], [3.859, 9.592, 22.596], [7.363, 7.15, 22.649], [2.6, 5.271, 16.51], [7.027, 4.294, 12.798], [3.925, 0.564, 19.056], [5.771, 3.024, 17.583], [7.363, 5.718, 21.122], [4.038, 6.522, 15.534], [2.397, 7.496, 14.528], [1.895, 0.953, 16.275], [5.623, 4.726, 18.417], [4.005, 8.555, 16.151], [2.088, 4.534, 18.338], [3.86, 7.152, 22.648], [3.863, 4.347, 22.594], [2.128, 1.088, 18.34], [5.881, 9.169, 15.409], [0.359, 9.593, 22.593], [3.862, 5.72, 21.122], [9.268, 2.319, 18.643], [6.263, 9.462, 17.398], [7.367, 1.905, 22.663], [3.864, 0.473, 21.134], [0.365, 4.348, 22.59], [9.081, 9.314, 13.862], [5.617, 9.56, 20.644], [2.114, 6.84, 20.824], [5.618, 3.056, 22.229], [2.116, 1.588, 20.84], [5.773, 7.348, 14.744], [5.613, 6.834, 20.832], [0.29, 0.157, 19.005], [2.111, 9.563, 20.638], [9.116, 4.312, 20.639], [2.116, 3.059, 22.224], [5.616, 1.584, 20.847], [0.699, 8.494, 18.658], [3.78, 5.439, 19.024], [9.114, 1.588, 20.842], [7.365, 0.471, 21.135], [0.545, 3.348, 15.107], [7.262, 5.813, 18.996], [9.299, 1.189, 16.906], [2.112, 8.304, 22.218], [9.821, 7.695, 13.299], [1.979, 9.098, 15.83], [0.362, 5.722, 21.116], [7.368, 4.346, 22.597], [9.107, 9.563, 20.642], [8.176, 9.913, 17.611], [0.095, 1.55, 15.385], [0.364, 7.152, 22.644], [10.14, 8.471, 11.542], [3.93, 2.893, 15.844], [5.633, 1.546, 18.728], [7.989, 9.507, 15.595], [7.522, 2.6, 13.567], [2.926, 7.865, 12.807], [6.984, 6.158, 15.605], [0.779, 7.852, 16.749], [0.56, 1.916, 12.371], [3.078, 2.888, 17.991], [0.339, 5.9, 14.823], [4.864, 9.406, 18.693], [9.197, 8.304, 18.215]]}, "structure_after_r2SCAN": {"cell_angstrom": [10.5, 10.5, 28.0], "elements": "O O Si O Si O O O O O Si Si O O O O O O O Si O O Si O O O O O Si O O O O Si O Si O Si O O Si O O O Si O O O Si O Si Si Si Si Si O O O O O O O O O Si Si Si Si O Si O Si O O O Hf O O O O O O O Hf Hf O O O O O Hf Hf O O O O O O Hf Hf O O Hf O Hf O O Hf Hf O Hf Hf O O Hf O Hf O O Hf O O O O O O Hf O Hf O O Hf O O O Hf O Hf Hf O O Hf Hf O Li Sr Li O Li Li Li O O O Sr Li O", "tags": "1110110010000111110001001100101010111010100110110100000000110000011111112122121211122221112122111121111112211221122212222121222211221112112221121111111111111", "positions_angstrom": [[2.557, 3.604, 12.01], [10.224, 4.597, 9.588], [1.303, 0.689, 9.383], [2.556, 7.418, 8.807], [9.503, 1.278, 12.216], [4.532, 4.84, 14.177], [2.048, 0.667, 7.98], [3.734, 3.728, 6.046], [1.282, 9.627, 9.941], [0.396, 8.59, 7.762], [4.088, 7.032, 8.456], [5.14, 9.681, 6.927], [4.251, 5.845, 7.369], [9.557, 10.199, 11.966], [2.946, 1.258, 12.971], [4.829, 4.77, 11.533], [0.197, 7.265, 10.076], [0.809, 5.429, 11.848], [7.866, 5.01, 7.657], [4.957, 4.532, 6.73], [5.914, 10.472, 8.129], [8.279, 10.476, 9.262], [1.022, 4.642, 8.62], [4.654, 8.32, 7.666], [5.095, 0.193, 11.846], [6.478, 9.024, 10.356], [7.579, 8.41, 7.958], [7.849, 2.363, 8.396], [5.287, 4.159, 12.952], [9.134, 9.117, 5.885], [8.871, 1.493, 13.695], [1.551, 3.405, 7.708], [7.135, 4.316, 10.031], [1.189, 8.236, 9.11], [6.925, 9.322, 13.063], [10.216, 5.79, 10.72], [4.673, 8.132, 11.973], [7.139, 3.821, 8.476], [3.136, 6.374, 11.705], [9.204, 5.132, 5.514], [2.312, 5.044, 11.318], [6.347, 9.361, 5.852], [3.873, 10.435, 6.254], [2.233, 4.908, 9.682], [5.881, 9.237, 11.852], [7.524, 7.031, 5.771], [6.473, 6.536, 11.633], [10.364, 1.397, 9.168], [2.306, 0.413, 6.396], [2.204, 1.528, 10.417], [7.704, 5.474, 6.108], [7.001, 9.549, 8.952], [0.225, 5.644, 5.902], [2.143, 3.384, 6.166], [7.676, 8.526, 6.332], [5.615, 3.677, 7.947], [6.231, 4.824, 5.702], [2.024, 1.841, 5.663], [4.886, 6.648, 9.739], [8.633, 1.98, 11.008], [0.423, 7.21, 5.446], [0.58, 5.734, 7.495], [1.295, 9.807, 5.73], [1.266, 4.502, 5.337], [0.193, 8.676, 6.17], [4.828, 6.533, 11.358], [7.303, 5.181, 11.395], [8.759, 1.483, 9.45], [8.812, 5.741, 11.423], [4.56, 1.025, 13.112], [4.842, 0.361, 14.536], [2.027, 2.086, 11.923], [8.853, 6.864, 20.67], [0.234, 10.085, 14.609], [7.103, 9.617, 22.443], [5.356, 8.328, 22.064], [2.059, 9.507, 17.756], [1.858, 4.344, 20.48], [0.234, 6.079, 18.706], [3.607, 1.934, 22.502], [8.622, 4.07, 17.667], [8.567, 6.278, 16.018], [5.237, 5.898, 16.69], [8.86, 3.086, 22.068], [0.105, 0.5, 20.969], [5.361, 4.336, 20.483], [0.109, 1.934, 22.497], [5.25, 2.521, 13.163], [0.448, 2.806, 18.53], [7.389, 0.945, 18.808], [8.854, 8.329, 22.062], [8.762, 6.079, 17.881], [3.601, 9.618, 22.438], [7.105, 7.177, 22.49], [2.406, 5.336, 16.362], [6.969, 4.277, 12.769], [3.707, 0.626, 18.901], [5.509, 3.097, 17.405], [7.105, 5.745, 20.964], [3.879, 6.598, 15.434], [2.27, 7.599, 14.397], [1.745, 0.976, 16.161], [5.372, 4.778, 18.282], [3.87, 8.606, 16.067], [1.84, 4.578, 18.19], [3.602, 7.179, 22.49], [3.605, 4.374, 22.436], [1.906, 1.135, 18.233], [5.767, 9.192, 15.355], [0.101, 9.62, 22.434], [3.604, 5.747, 20.964], [9.008, 2.432, 18.516], [6.139, 9.45, 17.331], [7.109, 1.932, 22.505], [3.606, 0.5, 20.976], [0.107, 4.375, 22.431], [8.968, 9.333, 13.803], [5.359, 9.587, 20.485], [1.856, 6.867, 20.666], [5.36, 3.082, 22.07], [1.858, 1.614, 20.682], [5.624, 7.404, 14.621], [5.355, 6.861, 20.673], [0.062, 0.143, 18.838], [1.853, 9.59, 20.48], [8.858, 4.339, 20.48], [1.858, 3.086, 22.066], [5.358, 1.611, 20.688], [0.534, 8.529, 18.53], [3.523, 5.476, 18.87], [8.856, 1.615, 20.684], [7.107, 0.498, 20.977], [0.455, 3.374, 15.016], [7.022, 5.847, 18.852], [9.096, 1.272, 16.796], [1.854, 8.331, 22.059], [9.714, 7.726, 13.22], [1.836, 9.172, 15.728], [0.104, 5.749, 20.958], [7.11, 4.373, 22.438], [8.849, 9.59, 20.483], [8.032, 9.977, 17.537], [-0.058, 1.599, 15.321], [0.106, 7.179, 22.486], [10.128, 8.513, 11.53], [3.652, 2.93, 15.702], [5.398, 1.619, 18.585], [7.868, 9.555, 15.527], [7.392, 2.587, 13.6], [2.874, 7.933, 12.715], [6.791, 6.185, 15.485], [0.609, 7.92, 16.596], [0.481, 1.953, 12.3], [2.811, 2.932, 17.836], [0.216, 5.957, 14.772], [4.662, 9.451, 18.559], [9.032, 8.331, 18.096]]}, "run_times": ["melt and quench of 2 cells with the learned potential PET-MAD, 64 runs (157 atoms): 3,216 to 5,076 s each on 4 vCPUs (AMD EPYC).", "r²SCAN relaxation, 128 runs (157 atoms): 80 to 782 s each on 16 vCPUs (AMD EPYC, Intel Xeon).", "HSE06 single point, 4 runs (157 atoms): 375 to 654 s each on 16 vCPUs (AMD EPYC)."]}